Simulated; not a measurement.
{"formula": "NaNdTiO4", "space_group": "P4/nmm", "property": "point defect", "of": {"defect": "Nd on Na's site"}, "method": {"name": "HSE06 supercell at one k-point, with the atoms held where r²SCAN left them after a search in PBEsol, and corrected for its size, with the 4f electrons of Nd held in the core, as many as Nd³⁺ has", "program": "VASP 6.6.1, with our DFT code for the band gap and the permittivities, and pydefect 0.10.1 for the correction", "known_error": "This sort of defect wasn't checked systematically, but donors' levels deeper than 0.1 eV were 0.3 eV from measured ones on average, and anion vacancies' 0.5 eV; any level at which the 4f shell of Nd gains or loses an electron is missing, and so is any charge that needs one."}, "notes": ["Charges from +2 to 0 were calculated, in a supercell of 112 atoms whose images lie 10.5 Å apart. There, at one mean-value k-point, away from Γ, VASP relaxed ten defect structures with PBEsol, and then, with r²SCAN, the best at each charge that the defect held. A relaxation stops, often at its first step in the second functional, once it is predicted to gain under 4 meV more in the first or 8 meV in the second, and that gain is counted. One that runs out of steps may have up to 50 meV left. The size correction (after Kumagai and Oba) uses a static permittivity of 11 to 29 by axis.", "Only the nearest neighbours are listed, so longer bonds may be left out.", "In such a compound of Ti, HSE06's gap may be too wide as well as too narrow, and the levels' depths err with it.", "The remaining notes are on the crystal's structure and ground state.", "Nd is calculated as trivalent, with its 4f electrons held in the core, so their moment and levels are left out. Its PAW file is pslibrary's, regenerated with an added f projector that was set by agreement with VASP.", "The gap in r²SCAN is usually too narrow, but the 4f levels that are left out, above all Pr's and Tb's, can really lie inside a wide gap, and make the real one narrower still."], "caution": "Some of these results are doubtful; see the notes after them.", "structure": {"origin_choice": 2, "cell": {"a": 3.722, "c": 13.024}, "sites": [["Na", "2c", 0.25, 0.25, 0.0825], ["Nd", "2c", 0.25, 0.25, 0.3912], ["Ti", "2c", 0.25, 0.25, 0.773], ["O", "2c", 0.25, 0.25, 0.5704], ["O", "2c", 0.25, 0.25, 0.9071], ["O", "4f", 0.75, 0.25, 0.2645]], "relaxed_in": "r²SCAN", "starting_structure": "a calculated one from the Materials Project"}, "values": {"host_band_gap_eV": 4.28, "stable_charges": [2, 1, 0], "further_charges_may_be_stable": true, "transition_levels": [{"charges": "+2/+1", "above_valence_band_eV": null, "below_conduction_band_eV": null}, {"charges": "+1/0", "above_valence_band_eV": null, "below_conduction_band_eV": null}]}, "ground_state": {"method": "r²SCAN", "program": "our DFT code", "energy_above_hull_meV_per_atom": 0, "magnetic_order_without_4f_moments": "none"}, "notes_on_the_results": {"notes": ["The perfect crystal gains by a distortion that a defect or a carrier set off in another calculation, so it is probably unstable at 0 K, and these numbers are for the undistorted form.", "VASP then ran HSE06 on three of the defect's structures and on the perfect cell, with the atoms held. Those are the states that were stable in r²SCAN or might become so, and the hybrid hasn't tested any other charge. The valence-band top is the perfect cell's highest level, moved by r²SCAN's step from its k-point to the true top, and the gap of 4.3 eV is HSE06's by our DFT code. The 4f electrons of Nd are held in the core, so any band edge, level or trapping that they would bring is left out.", "A carrier is widely spread in the hybrid. In so small a cell its exchange with itself and the size correction then make its level too deep, so that isn't settled.", "As the Fermi level rises through the gap, the defect's charge goes from +2 to +1, then 0. (+2/+1) isn't settled, and came out 3.91 eV above the valence-band top and 0.37 eV below the conduction-band bottom. (+1/0) isn't settled: at a charge of 0, a further electron may well be held like the one before it, but this method can't show by how much. It isn't known whether the defect can turn negative.", "Counting from the valence-band top, the study from r²SCAN's energies, in the same gap, has (+2/+1) at 3.97 eV; (+1/0) not settled. That study's energy at a charge of +1 isn't plain r²SCAN's, whose self-interaction tends to spread a carrier. The trapped electron's energy is taken from its orbital, as calculated in the same structure without that carrier. Not all of that study's levels are settled.", "At a charge of +2, it has 5 O at 2.32 to 2.48 Å, where Na had 5 O at 2.28 to 2.64 Å. At a charge of +1, with one unpaired electron and 84% of the atoms' spin on eight Ti, it has 7 O at 2.33 to 2.84 Å, where Na had 7 O at 2.28 to 3.01 Å.", "At a charge of +1 a carrier has a wide orbital, which in so small a cell gains up to 0.09 eV too much by exchange with itself, so it may be bound that much less. With self-interaction taken out, the study in r²SCAN traps an electron 0.31 eV from the conduction-band bottom, at a charge of +1. Methods can differ by half an eV or more on such a carrier, even on one structure."]}, "run_times": {"this_property": ["Our DFT code, r²SCAN single point (14 atoms, 50 k-points): 7 s on 4 vCPUs (AMD EPYC).", "Our DFT code, HSE06 single point with band energies (14 atoms, 36 k-points, bands at 1 k-point): 48 s on 16 vCPUs (AMD EPYC).", "Our DFT code, r²SCAN single point with band energies (14 atoms, 128 k-points, bands at 4 k-points): 8 s on 4 vCPUs (AMD EPYC).", "Our DFT code, r²SCAN DFPT Γ-point phonons, permittivity and Born charges with their ground state (14 atoms, 50 k-points, 144-point k-mesh for the field's response in a reduced basis, 288-point k-mesh for the sum of the electric susceptibility): 3.0 min on 16 vCPUs (AMD EPYC).", "pydefect, finite-size charge corrections, 17 runs: 2 to 5 s each on 4 vCPUs, summing to 54 s.", "Its runs, timed or not, include those on the perfect crystal, and the semilocal search for the defect's structures."]}}